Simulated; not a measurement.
{"formula": "RhSnS", "space_group": "P2_1/c", "property": "point defect", "of": {"defect": "S vacancy"}, "method": {"name": "DD-RSH-CAM supercell at one k-point, with the atoms held where r²SCAN left them after a search in PBEsol, and corrected for its size", "program": "VASP 6.6.1, with our DFT code for the band gap and the permittivities, our DFT code for the step to the valence-band top, and pydefect 0.10.1 for the correction", "known_error": "Seven anion vacancies' levels were 0.2 eV from measured ones on average. Any check of this hybrid's levels against measurement, here or in the notes, used r²SCAN's step from the supercell's highest filled level to the valence-band top. None was repeated with the hybrid's own step, which is used here. That step is calculated in our DFT code, and is taken to be the same in VASP."}, "notes": ["Charges from +2 to −2 were calculated, in a supercell of 72 atoms whose images lie 11.7 Å apart. There, at one mean-value k-point, away from Γ, VASP relaxed eleven defect structures with PBEsol, and then, with r²SCAN, the best at each charge that the defect held. A relaxation stops, often at its first step in the second functional, once it is predicted to gain under 4 meV more in the first or 8 meV in the second, and that gain is counted. One that runs out of steps may have up to 50 meV left. The size correction (after Kumagai and Oba) uses a static permittivity of 30 to 41 by axis."], "caution": "Some of these results are doubtful; see the notes after them.", "values": {"host_band_gap_eV": 0.31, "stable_charges": [0, -2], "transition_levels": [{"charges": "0/-2", "above_valence_band_eV": 0.18, "below_conduction_band_eV": 0.13}]}, "structure": {"cell": {"a": 6.234, "b": 6.208, "c": 6.264, "beta": 111.93}, "sites": [["Rh", "4e", 0.2024, 0.0128, 0.1945], ["Sn", "4e", 0.3516, 0.6319, 0.1272], ["S", "4e", 0.1499, 0.1313, 0.8186]], "relaxed_in": "r²SCAN", "starting_structure": "a calculated one from the Alexandria database"}, "ground_state": {"method": "r²SCAN", "program": "our DFT code", "energy_above_hull_meV_per_atom": 0, "magnetic_order": "none"}, "notes_on_the_results": {"notes": ["VASP then ran DD-RSH-CAM on three of the defect's structures and on the perfect cell, with the atoms held. Those are the states that were stable in r²SCAN or might become so, and the hybrid hasn't tested any other charge. The valence-band top is the perfect cell's highest level, moved by DD-RSH-CAM's own step from its k-point to the true top, and the gap of 0.3 eV is DD-RSH-CAM's by our DFT code. These values leave out spin–orbit coupling, which hardly changes the ground state's gap. The step from the perfect cell's highest filled level to the valence-band top is 0.39 eV, by two DD-RSH-CAM runs in our DFT code on r²SCAN's structures: the perfect supercell at its one k-point, and the crystal's own cell on a k-mesh. Having only one k-point shifts that level, usually downwards through the exact exchange, and counting the step from it cancels that error. DD-RSH-CAM's share of exact exchange falls from 100% at short range to 4% at long range, which is the inverse of the crystal's electronic permittivity, and is half way between at 0.4 Å. Where a band edge is made of d levels whose shell isn't full, DD-RSH-CAM's gap can be far too wide: by 1 to 3 eV in the monoxides from MnO to NiO (Liu et al., 2020, J. Phys.: Condens. Matter 32, 015502). In our tests it is 0.7 eV too wide in TiO₂, whose shell is empty, and in LiCoO₂, whose cobalt has no moment, it is 6.5 eV where HSE06 gives 4.2.", "As the Fermi level rises through the gap, the defect's charge goes from 0 to −2. (0/−2) lies 0.18 eV above the valence-band top and 0.13 eV below the conduction-band bottom. It takes more than one electron at once (negative U), and there the charge −1 lies 0.17 eV higher by a hydrogen-like estimate. No positive state was found to be stable in the gap (though the crossing (+1/0) lies only 0.24 eV inside the valence band).", "Counting from the valence-band top, the study from r²SCAN's energies, in HSE06's gap of 0.6 eV, has (0/−2) at 0.42 eV. That puts (0/−2) 0.13 eV below HSE06's conduction-band bottom.", "At a charge of 0, its 3 nearest Rh (at first 2.34 to 2.41 Å away) move about 0.15 Å outwards, and its nearest Sn (at first 2.61 Å away) moves about 0.15 Å outwards. At a charge of −2, its 3 nearest Rh (at first 2.34 to 2.41 Å away) move about 0.15 Å outwards, and its nearest Sn (at first 2.61 Å away) moves about 0.5 Å inwards.", "That near the conduction-band bottom, and at so high a charge, (0/−2) may not lie in the gap at all, given the error of the correction for the cell's size.", "The remaining notes are on the crystal's structure and ground state.", "In r²SCAN, a gap as narrow as this crystal's is often half the real one, or less."]}, "run_times": {"this_property": ["Our DFT code, r²SCAN DFPT permittivity and Born charges with their ground state (12 atoms, 180 k-points, 8×8×8 k-mesh for the density and further k-points of its own for the field's response): 3.3 min on 16 vCPUs (Intel Xeon).", "Our DFT code, RPA@r²SCAN dielectric matrix at one q-point with its ground state (12 atoms, 4 k-points, 938 empty bands, 150 eV screening cutoff): 35 s on 16 vCPUs (Intel Xeon).", "Our DFT code, DD-RSH-CAM single point, 2 runs (12 atoms, 72 k-points): 2.2 to 3.2 min each on 16 vCPUs (Intel Xeon).", "Our DFT code, DD-RSH-CAM's screened stand-in single point with band energies, 2 runs (12 atoms, 72 k-points): 2.9 min (bands at 5 k-points) and 6.5 min (bands at 7 k-points) on 16 vCPUs (Intel Xeon).", "Our DFT code, r²SCAN single point (12 atoms, 40 k-points): 14 s on 4 vCPUs (Intel Xeon Platinum 8175M).", "Our DFT code, HSE06 single point with band energies, 2 runs (12 atoms, 72 k-points): 3.5 min (bands at 5 k-points) and 3.7 min (bands at 7 k-points) on 16 vCPUs.", "Our DFT code, HSE06 single point (12 atoms, 72 k-points): 1.9 min on 16 vCPUs (AMD EPYC).", "Our DFT code, r²SCAN single point with band energies (12 atoms, 90 k-points, bands at 4 k-points): 6 s on 16 vCPUs (AMD EPYC).", "Our DFT code, r²SCAN DFPT Γ-point phonons, permittivity and Born charges with their ground state (12 atoms, 180 k-points, 8×8×8 k-mesh for the density and further k-points of its own for the field's response): 4.0 min on 16 vCPUs (AMD EPYC).", "pydefect, finite-size charge corrections, 14 runs: 2 to 3 s each on 4 vCPUs (AMD EPYC), summing to 30 s.", "Our DFT code, DD-RSH-CAM single point of the perfect supercell for the step to the valence-band top (72 atoms, 1 k-point): 33 s on 16 vCPUs (Intel Xeon).", "Our DFT code, DD-RSH-CAM single point with band edges for the step to the valence-band top (12 atoms, 100 k-points): 23 s on 16 vCPUs (Intel Xeon).", "Its runs, timed or not, include those on the perfect crystal, and the semilocal search for the defect's structures."]}}